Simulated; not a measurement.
{"formula": "Ag3Ga5", "space_group": "Pmm2", "property": "plasma frequency and Fermi velocity", "method": {"name": "r²SCAN", "program": "The DFT code and BoltzTraP2 26.3.1", "known_error": "In our tests on 28 metals, its plasma frequencies missed the measured ones by 13% in the median and were mostly too high, most of all in the magnets Fe and FeSn, at 1.7 and 2.6 times the measured."}, "notes": ["BoltzTraP2 interpolated the bands from 4488 irreducible k-points. The sums over the Fermi surface are at 300 K, without spin–orbit coupling. The plasma frequency is Drude's, unscreened. All electrons are taken to have one mean free path λ, which isn't calculated. Correlations that make electrons heavier are left out."], "values": {"plasma_frequency_eV": 7.76, "rms_fermi_velocity_1e5_m_per_s": 10.9, "resistivity_times_mean_free_path_1e-16_ohm_m2": 9.57, "lowest_plasma_frequency_eV": 6.68, "highest_plasma_frequency_eV": 8.39, "resistivity_times_mean_free_path_along_best_axis_1e-16_ohm_m2": 8.48, "resistivity_times_mean_free_path_along_worst_axis_1e-16_ohm_m2": 12.6}, "structure": {"cell": {"a": 2.912, "b": 5.754, "c": 8.262}, "sites": [["Ag", "1a", 0, 0, 0], ["Ag", "2h", 0.5, 0.2482, 0.2558], ["Ga", "1a", 0, 0, 0.5064], ["Ga", "1b", 0, 0.5, 0.0161], ["Ga", "1b", 0, 0.5, 0.5018], ["Ga", "2h", 0.5, 0.255, 0.7589]], "relaxed_in": "r²SCAN", "starting_structure": "a calculated one from the Alexandria database"}, "ground_state": {"method": "r²SCAN", "program": "dft", "energy_above_hull_meV_per_atom": 97, "magnetic_order": "none"}, "notes_on_the_results": {"notes": ["The plasma frequency is 8.39 eV along b, 8.10 along a and 6.68 along c, with a root mean square of 7.76. On their own k-mesh, these sums have 0.33 states per eV and atom at the Fermi level.", "The resistivity times λ is 8.48 × 10⁻¹⁶ Ω m² along a, 8.59 along b and 12.6 along c, with a harmonic mean of 9.57."]}, "run_times": {"this_property": ["r²SCAN single point with band energies (8 atoms, 336 k-points, bands at 108 k-points): 25 s on 4 vCPUs (AMD EPYC).", "r²SCAN single point with band energies, 11 runs (8 atoms, 336 k-points): from 14 s (bands at 264 k-points) to 41 s (bands at 1,496 k-points) on 16 vCPUs (AMD EPYC), summing to 4.4 min.", "BoltzTraP2, band interpolation and Boltzmann transport, 4 runs (8 atoms): from 14 s (7 bands, 624 irreducible k-points) to 34 s (7 bands, 1,632 irreducible k-points) on 4 vCPUs (AMD EPYC), summing to 82 s.", "BoltzTraP2, band interpolation and Boltzmann transport (8 atoms, 7 bands, 4,488 irreducible k-points): 76 s on 32 vCPUs (AMD EPYC).", "Together these used 2.0 vCPU-hours."]}}